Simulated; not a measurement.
{"step": "CCCHCHCHCC* → CHCHCC* + CHCC*", "face": "Mo(110)", "about": "Part of a network of reactions for the thermal atomic layer deposition of Mo on itself. The slab was cut from the crystal at rev-vdW-DF2's lattice (a = 3.149 Å), and is 6.7 Å thick, with its lowest 50% of atoms held. In rev-vdW-DF2's tests of this slab with Cl, CO and an adatom, a finer k-mesh than the energies' moved an energy of adsorption by up to 0.03 eV (1.5%), a wider cell (where the site was the same) by 0.02 eV (0.8%), and more held layers by 0.02 eV (0.9%), where the percentages are of those energies' mean size. ", "method": "Plane-wave PAW DFT in our DFT code. rev-vdW-DF2 made the structures and vibrations, from starts that learned potentials proposed, and r²SCAN+rVV10, optB88-vdW and RPBE are single points on those structures. optB88-vdW is close kin to rev-vdW-DF2, so their agreement shows little, and RPBE has no dispersion, so it binds large fragments too weakly. A star marks what is adsorbed. Each fragment is alone in its cell on a clean face, where a film that grows is crowded and rough. Energies are electronic, with no zero-point energy unless they say so. The slab is Mo64, with its lowest 32 atoms held, in a cell of 1.12 nm² by 22.5 Å, with a dipole correction. Its k-mesh is 2×2 shifted for structures and 3×3 for energies, which are extrapolated from a Gaussian smearing of 0.2 eV. Each energy had a search for lower electronic states. rev-vdW-DF2's also tested for a magnet, and the other methods have spin only where it found one. Wavenumbers are with the slab held still, so by the reduced mass the stretch of a bond to one of its atoms is too low, by up to about half where that atom is much the lighter. Reactants and products are each at their lowest found, and apart, from runs that aren't among those timed here. Atoms count as bonded within 1.22 times the sum of their covalent radii plus 0.1 Å, and hollows of different stacking aren't told apart.", "search": "The learned potential PET-MAD began 18 scans and 40 guesses with the bonds half made, and refined the lowest, which it also tried at 24 other places. Another learned potential climbed from 32 copies of the lowest tops. DFT tried 3 of the lowest paths, and a lower one may exist. Moves between sites and conformers are taken to be faster than the step. One calculator jumped between all these structures, which is the likely cause of any warning on its trajectory's energy.", "known_errors": ["Against 15 barriers of small molecules on Ru, Rh, Ir and NiAl, derived from measurements (three are those of functionals that match molecular beams, one of them RPBE), the mean absolute error was 0.41 eV (46% of the mean size) in rev-vdW-DF2, 0.50 (55%) in r²SCAN+rVV10, 0.35 (39%) in optB88-vdW and 0.16 (18%) in RPBE. On average rev-vdW-DF2 put the 7 from the gas 0.56 eV (77%) too low, the 5 splittings on the surface 0.29 eV (31%) too low and the 3 recombinations 0.28 eV (22%) too high. In rev-vdW-DF2, 29 differences between them of over 0.2 eV (0.87 on average) were 58% off, and 86% had the right sign. So rev-vdW-DF2 missed our pass mark (0.2 eV and 25%, with differences under 50% off and 85% right in sign). RPBE met it. Trends between faces are barely tested. No measured case had a halogen, a precursor or a large ligand, or was on Mo or a silicide.", "A random 162 steps were searched again on PET-MAD alone, about three times as hard and from another seed. In rev-vdW-DF2 its top was over 0.1 eV lower (about 14% of a typical barrier) in 24, and that much higher in 11. Only 10 of the lower ones were converged saddles that lead to the products, and those were at most 0.5 eV lower.", "As a test of the program alone, VASP made r²SCAN+rVV10 single points on the same structures for 1099 steps of smaller fragments without spin. Its barriers differed from our DFT code's by a mean 0.004 eV (0.6% of their mean size), and by at most 0.03."], "outcome": "The top is a saddle that was converged on DFT's forces, with a negative curvature along its mode. DFT relaxations from its two sides gave the structures before and after it. Those could stop at 0.05 eV/Å, so either may be a shelf and no true minimum.", "top_above_the_reactants_eV": {"rev-vdW-DF2": 1.13, "r²SCAN+rVV10": 1.15, "optB88-vdW": 1.17, "RPBE": 1.23, "range": "0.10 eV, 9% of their mean size (0.04 eV without RPBE)"}, "reaction_energy_eV": {"rev-vdW-DF2": -0.12, "r²SCAN+rVV10": -0.24, "optB88-vdW": -0.07, "RPBE": -0.07, "range": "0.17 eV, 136% of their mean size (0.17 eV without RPBE)", "signs": "agree"}, "rates": {"about": "By transition-state theory, at kT/h over the highest in free energy of the top and the two sides, with no tunnelling, diffusion or count of equivalent paths. Where two fragments meet, a constant is per site, and is to be multiplied by both coverages. The adsorbate's atoms vibrate harmonically on a rigid slab, with imaginary modes and those under 50 cm⁻¹ raised to that, which understates the entropy of what is loosely bound.", "°C": [200, 300, 400], "forward": {"rev-vdW-DF2_zero_point_change_to_the_top_eV": -0.12, "rev-vdW-DF2_prefactor_over_the_top_at_300_°C_per_s": "7.3e+12", "log10_rate_constant_per_s": {"rev-vdW-DF2": [2.0, 4.0, 5.3], "r²SCAN+rVV10": [1.8, 3.8, 5.2], "optB88-vdW": [1.6, 3.6, 5.1], "RPBE": [1.0, 3.1, 4.6], "range": [1.0, 0.9, 0.7], "range_without_RPBE": [0.4, 0.4, 0.2]}}, "backward": {"rev-vdW-DF2_zero_point_change_to_the_top_eV": 0.02, "rev-vdW-DF2_prefactor_over_the_top_at_300_°C_per_s": "6.8e+12", "log10_rate_constant_per_s": {"rev-vdW-DF2": [-0.7, 1.7, 3.4], "r²SCAN+rVV10": [-2.3, 0.4, 2.3], "optB88-vdW": [-0.6, 1.8, 3.4], "RPBE": [-1.2, 1.3, 3.0], "range": [1.7, 1.4, 1.1], "range_without_RPBE": [1.7, 1.4, 1.1]}}}, "in_rev-vdW-DF2": {"apart": {"CCCHCHCHCC*": "C to 3 Mo (×4); C to 1 Mo (×2)", "CHCC*": "C to 3 Mo (×3)", "CHCHCC*": "C to 3 Mo (×3); C to 1 Mo"}, "along_the_path": {"before": {"eV_against_the_top_on_the_structures_mesh": -1.17, "parting_C3–C5_Å": 1.43, "bonded": "C to 3 Mo (×4); C to 1 Mo (×2)"}, "top": {"eV_against_the_top_on_the_structures_mesh": 0.0, "parting_C3–C5_Å": 2.16, "bonded": "C to 3 Mo (×5); C to 1 Mo (×2)"}, "after": {"eV_against_the_top_on_the_structures_mesh": -0.9, "parting_C3–C5_Å": 3.38, "bonded": "C to 3 Mo (×6); C to 1 Mo"}}, "at_the_top": {"bonds_to_the_slab_Å": {"C1–Mo(s)": [2.01, 2.23, 2.23], "C2–Mo(s)": [2.3, 2.31, 2.32], "C3–Mo(s)": [2.06], "C5–Mo(s)": [2.29, 2.3, 2.4], "C7–Mo(s)": [2.27], "C9–Mo(s)": [2.16, 2.24, 2.5], "C10–Mo(s)": [2.05, 2.16, 2.23]}, "own_bonds_Å": {"C1–C2": 1.37, "C2–C3": 1.38, "C5–C7": 1.46, "C7–C9": 1.42, "C9–C10": 1.39}, "bader_charge_e": -2.99, "bader_charges_e": {"C1": -0.66, "C2": -0.52, "C3": -0.23, "C5": -0.5, "C7": -0.07, "C9": -0.51, "C10": -0.7}, "work_function_eV": {"clean": 4.84, "with_it": 4.44}, "d_band_centre_of_the_bonded_atoms_when_clean_eV": -0.21, "largest_move_of_a_slab_atom_Å": 0.21, "wavenumbers_cm-1": "317i 228 247 280 313 322 359 379 392 400 425 435 477 519 569 629 664 743 829 874 926 983 1038 1108 1242 1449 1526 2851 3033 3096", "structure_Å": "C1 0.00 0.00 1.40; C2 -1.12 0.76 1.63; C3 -2.07 1.60 2.16; H4 -2.19 1.99 3.17; C5 -3.98 0.67 1.73; H6 -4.67 1.28 2.35; C7 -3.81 -0.69 2.25; H8 -4.39 -1.02 3.12; C9 -2.92 -1.56 1.56; C10 -2.02 -2.60 1.38; Mo(s) -1.53 -0.89 0.04; Mo(s) 1.23 -0.94 0.12; Mo(s) 0.21 1.73 0.00; Mo(s) -2.63 1.71 0.19; Mo(s) -4.44 -0.84 0.08; Mo(s) -5.33 1.73 0.06; Mo(s) -3.45 -3.45 0.01; Mo(s) -0.66 -3.52 0.15"}}, "run_times": ["a search for a fragment's poses with the learned potential PET-MAD (74 atoms): 149 s on 16 vCPUs (AMD EPYC).", "a search for a step's saddles with the learned potential PET-MAD (74 atoms): 216 s on 16 vCPUs (AMD EPYC).", "rev-vdW-DF2 search for a saddle and its ends in our DFT code, with the learned potential PET-MAD choosing the steps (74 atoms): 790 s on 16 vCPUs (AMD EPYC).", "rev-vdW-DF2 relaxation of a slab in our DFT code (64 atoms): 29 s on 16 vCPUs (AMD EPYC).", "rev-vdW-DF2 single point on a slab in our DFT code, with a search for lower electronic states, 3 runs (64 to 74 atoms): 19 to 243 s each on 16 vCPUs (AMD EPYC).", "r²SCAN+rVV10 single point on a slab in our DFT code, with a search for lower electronic states, 2 runs (64 to 74 atoms): 123 to 187 s each on 16 vCPUs (AMD EPYC).", "optB88-vdW single point on a slab in our DFT code, with a search for lower electronic states, 2 runs (64 to 74 atoms): 37 to 50 s each on 16 vCPUs (AMD EPYC).", "RPBE single point on a slab in our DFT code, with a search for lower electronic states, 2 runs (64 to 74 atoms): 32 to 36 s each on 16 vCPUs (AMD EPYC).", "searches for saddles and their ends with a learned potential, and not DFT (74 atoms): 27 s on one shared H100.", "rev-vdW-DF2 force constants of an adsorbate by finite differences in our DFT code, 2 runs (74 atoms): 499 to 511 s each on 16 vCPUs (AMD EPYC)."]}